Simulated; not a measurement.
{"formula": "MgCl2·2H2O", "space_group": "C2/m", "property": "lattice thermal conductivity", "of": {"temperature_K": 300}, "method": {"name": "the phonons' Boltzmann equation with three-phonon, four-phonon and isotope scattering, and wave-like tunnelling between branches, on forces from r²SCAN+rVV10", "program": "The DFT code, phono3py 4.13 and FourPhonon 1.3, with our own scripts for the force constants", "known_error": "In our tests near 300 K, some in PBEsol, crystals that were too anharmonic for this method or had imaginary modes came out at 0.3 to 4 times the measured value."}, "notes": ["Wavevectors q are in the reciprocal axes of the conventional cell.", "The remaining notes are on the crystal's structure and ground state.", "The gap in r²SCAN+rVV10 is typically 20 to 30% too narrow, by our tests."], "caution": "Some of these results are doubtful; see the notes after them.", "values": {"conductivity_W_per_m_K": null}, "structure": {"cell": {"a": 7.2, "b": 8.464, "c": 3.627, "beta": 98.17}, "sites": [["Mg", "2a", 0, 0, 0], ["O", "4g", 0, 0.2385, 0], ["H", "8j", 0.0836, 0.3072, 0.1628], ["Cl", "4i", 0.2451, 0, 0.5536]], "relaxed_in": "r²SCAN+rVV10", "starting_structure": "a measured one from the Crystallography Open Database"}, "ground_state": {"method": "r²SCAN+rVV10", "program": "dft", "energy_above_hull_meV_per_atom": 0, "magnetic_order": "none"}, "notes_on_the_results": {"notes": ["The conductivity isn't settled, since the calculation gives its phonons a mean width of 45.0% of their frequencies, counting none as over 100%, which is too wide for the method, whose limit is 8%. That width may be the method's error, since the crystal has stiff bonds, with phonons up to 3649 cm⁻¹, and where such bonds swing, as in a molecular ion, this method can overstate four-phonon scattering. Without four-phonon scattering, whose calculated rates are unsure once they are so high, the mean width would be 3.8%. The fitted force constants give no imaginary phonon.", "Much of the heat would pass by tunnelling between modes, which this method overestimates in a crystal of weakly bound layers, chains or molecules. The solution itself came to 1.80 W/(m K), as a mean over directions. That and the figures below may be far off, and count as no values. In our tests, crystals that were too anharmonic mostly came out at 0.4 to 0.9 times their measured conductivities, but CuI at 4 times. The force constants were fitted to the forces in 158 randomly displaced supercells, with Born charges found by perturbation theory with r²SCAN.", "By direction, the solution came to 1.51 W/(m K) along a, 1.86 along b and 1.68 along c, and its principal values are 0.56, 1.86 and 2.97. The lowest lies 39° from a. The lowest isn't settled, since much of it is tunnelling between modes, which this method overestimates across weakly bound layers or chains. The middle principal value, 1.86, may be too high, since 75% of it is tunnelling between modes, which this method overestimates across weakly bound chains or molecules.", "The heat capacity is 2.20 MJ/(m³ K). In displacements as large as classical thermal motion's, the cubic forces are 22% of the harmonic ones. The strongest bonds set that figure, which says little of a loosely held atom. Over all the modes, most of which carry little heat, the phonons' widths are on average 45.0% of their frequencies, and would be 3.8% without four-phonon scattering. Four-phonon collisions make 72% of the scattering of those that carry the heat.", "Half of the heat is carried by phonons below 77 cm⁻¹, and nine tenths below 180, in a spectrum that reaches 3649 and whose widest gap runs from 1654 to 3534. Half is carried by free paths of over 2.0 nm, in modes that hold 2.0% of the heat capacity. Half is carried by phonons that are faster than 2.6 km/s, and half by those that live longer than 0.66 ps. These medians follow whichever modes still carry the heat, so more scattering can raise them.", "By frequency, in steps of 25 cm⁻¹ from zero, the shares of the heat are 11, 17, 20, 19, 15, 5, 4, 6 and 2%, with 3% above 225. By branch, counted from the lowest at each wavevector, the first 6 carry 15, 28, 13, 29, 2 and 2%, and the other 21 together 12%.", "These are the 8 modes with the largest shares of the heat on this mesh of 910 wavevectors, each with its number of equivalent wavevectors, its frequency, speed and lifetime, and their joint share: branch 2 at q = (0, 0, 1/13), ×2, 20 cm⁻¹, 3.2 km/s, 7.6 ps, 2.3%; branch 4 at q = (1/7, 0, 1/13), ×2, 59 cm⁻¹, 5.4 km/s, 3.1 ps, 2.2%; branch 1 at q = (1/7, 1/5, 0), ×4, 22 cm⁻¹, 2.4 km/s, 6.5 ps, 2.1%; branch 4 at q = (0, 1/5, 1/13), ×4, 58 cm⁻¹, 5.6 km/s, 1.2 ps, 2.0%; branch 2 at q = (1/7, 0, −1/13), ×2, 23 cm⁻¹, 2.5 km/s, 9.9 ps, 1.7%; branch 4 at q = (1/7, 2/5, 0), ×4, 89 cm⁻¹, 4.8 km/s, 1.4 ps, 1.3%; branch 4 at q = (0, 2/5, 1/13), ×4, 88 cm⁻¹, 4.8 km/s, 1.3 ps, 1.2%; branch 4 at q = (0, 1/5, 2/13), ×4, 86 cm⁻¹, 4.9 km/s, 1.2 ps, 1.2%. The modes nearest Γ also stand for the longer waves that the mesh misses, so their shares, and those of the lowest frequencies, depend on the mesh. The four-phonon rates are sampled at random, so the lifetime and share of a mode that is scattered mostly that way can be far off.", "It would be 149% higher without four-phonon scattering, the same with one isotope of each element, and the same by relaxation times, which treat every collision as resisting the flow. The rise without four-phonon scattering is more than those collisions' share suggests, partly since it rests on modes with little other scattering, which are sampled coarsely. Tunnelling between modes gives 73% of it, or 1.3 W/(m K), which is left out of the shares of the heat above. Our own correction for the longest sound waves, which phono3py's mesh samples poorly, gives 2% of the conductivity. In grains of 100 nm, whose walls scatter every phonon, it is 1.78 W/(m K), or 99% as much. That includes 1.3 W/(m K) of tunnelling, which was calculated again with the walls' scattering added to the modes' widths. Of the heat in those grains, tunnelling aside, half is carried below 79 cm⁻¹ and nine tenths below 182, and the lowest three branches carry 54%. Tunnelling isn't calculated again for the mean values without four-phonon scattering and with one isotope of each element, but is held at 1.3 W/(m K).", "By the fitted force constants, the lowest optical mode at Γ is 34 cm⁻¹, with 54% of its kinetic energy on Cl and 44% on O; and the lowest mode of the waves that double the cell, at q = (1, 0, 1/2), is 42 cm⁻¹, with 52% of its kinetic energy on Cl and 45% on O. Under 40 cm⁻¹ the fit can be off by tens of cm⁻¹, and can hide a weak instability. A mode can be low because its atoms are heavy, so these shares needn't show which atom is held most loosely.", "At 300 K its phonons are strongly damped. Heat then also shifts their frequencies, which is left out, and can change the value by a third or more. The widths and the four-phonon share may be too high, and the conductivity too low, since the crystal has stiff bonds, with phonons up to 3649 cm⁻¹, and where such bonds swing, as in a molecular ion, this method can overstate four-phonon scattering. Hydrogen's zero-point motion is large, and its effect on the force constants is left out. In our test, r²SCAN gave LiH 1.5 times its measured conductivity, and NaH 3 times a pressed pellet's.", "A separate calculation of its harmonic spectrum, by frozen waves, found no imaginary mode at its own wavevectors."]}, "run_times": {"this_property": ["Drawing of randomly displaced supercells: 1 s on 4 vCPUs (Intel Xeon).", "r²SCAN+rVV10 single point, 72 runs: from 3 s (45 atoms, 8 k-points) to 9 s (45 atoms, 12 k-points) on 16 vCPUs, summing to 7.6 min.", "r²SCAN+rVV10 single point, 90 runs: from 5 s (27 atoms, 2×2×2 k-mesh) to 14 s (27 atoms, 12 k-points) on 4 vCPUs (AMD EPYC), summing to 14 min.", "r²SCAN DFPT permittivity and Born charges with their ground state (9 atoms, 96 k-points, further k-points of its own for the field's response): 6 s on 16 vCPUs (AMD EPYC).", "phono3py and FourPhonon, phonon Boltzmann transport with three-phonon scattering and randomly sampled four-phonon processes, after a fit of force constants to given forces (9 atoms, 910 three-phonon q-points): 5.0 min on 16 vCPUs (AMD EPYC).", "Together these used 4.3 vCPU-hours."]}}